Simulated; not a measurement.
{"title": "First ligand exchange, on α-cristobalite SiO₂(101) with 4.9 single silanols per nm²: Hf(OEt)₄ monomer binds at O–H and loses OEt as EtOH", "sort": "first ligand exchange", "process": "Steps of this sort occur in a precursor's half-cycle of atomic layer deposition. These molecules and this surface are one of many combinations that were calculated for comparison, and need not be a working process.", "equation": "O–H* + Hf(OEt)₄ → O–Hf(OEt)₃* + EtOH", "notation": "A star marks what is bound to the surface. OEt is ethoxo. Hf(OEt)₄ arrives as a monomer. Such compounds can form dimers or chains, and the energies leave out what it takes to part those.", "surface": "α-cristobalite SiO₂(101) with 4.9 single silanols per nm²", "molecules": ["Hf(OEt)₄, tetraethoxohafnium", "EtOH, ethanol"], "series": [{"series": "on several surfaces: Hf(OEt)₄ monomer binds at X–H and loses OEt as EtOH", "what_changes": "the surface", "here": "α-cristobalite SiO₂(101) with 4.9 single silanols per nm²"}, {"series": "on α-cristobalite SiO₂(101) with 4.9 single silanols per nm²: M(OEt)₄ binds at O–H and loses OEt as EtOH", "what_changes": "the central atom M", "here": "Hf (monomer)"}, {"series": "on α-cristobalite SiO₂(101) with 4.9 single silanols per nm²: HfL₄ binds at O–H and loses L as HL", "what_changes": "the ligand L", "here": "OEt (monomer)"}], "method": {"slab": "The slab was cut from the bulk crystal, with two sheets of tetrahedra. Its lowest layers are held at the bulk's places, and their cut bonds are capped with H. Its top was annealed with the learned potential PET-MAD-S 1.6, and r²SCAN+rVV10 then chose among several forms. The cell has r²SCAN+rVV10's own lattice constants. For this record DFT relaxed all but the 40 held atoms of the slab's 112 (Si₃₂H₁₆O₆₄), in a periodic cell of 12.86 by 12.86 Å at 99° (1.63 nm²) that is 27.5 Å high.", "dft": "Plane-wave PAW DFT in our DFT code, with a cutoff of 540 eV (around which the plane waves fade out), the Γ point alone, Gaussian smearing of 0.01 eV and a dipole correction. Each gas is one molecule in a box, at the same cutoff. Structures were converged on r²SCAN+rVV10's own forces, to 0.03 eV/Å unless a doubt says otherwise, by our optimiser, in which a learned potential only chooses the next point. Each energy is then a single point with a search for lower electronic states, magnetic ones included. The values in HSE06-D3(BJ), rev-vdW-DF2, RPBE and ωB97M-V are such single points on r²SCAN+rVV10's structures, and not those methods' own minima or saddles. RPBE has no dispersion term, so can put a state that dispersion binds, as it does a large adsorbed molecule, far too high.", "search": "Paths were searched with the potential PET-MAD (PET-MAD-S 1.6, learned from r²SCAN without spin), with D3(BJ) added. From 16 choices of reacting atoms it relaxed 269 poses with the bonds half made, tried to climb from 33 of them to saddles, and drove the bonds from 20 other starts, and found 36 paths, repeats included. The choices were of these sorts: at an OH bonded to one Si, with that group's own hydrogen; at an OH bonded to one Si, with the proton of a neighbour, an OH bonded to one Si; at an OH bonded to one Si, with that group's own hydrogen, from a start that also touches an OH bonded to one Si. A second learned potential made 187 further searches for saddles and relaxed 200 poses of the adsorbed gas. One of the lowest paths was then tried in DFT. A lower path, or another reaction altogether, may exist. Any barrier between the gas and the path's start wasn't searched for in DFT."}, "known_errors": ["This sort of step missed our check against measurements. Against 4 measured apparent activation energies, of silanes with silica's OH and of water with Al–CH₃, with zero-point terms added, r²SCAN+rVV10 was off by 0.27 eV on average (31% of their mean size), and too low in 2. On the same structures the error was 0.26 eV (30%) in HSE06-D3(BJ), 0.28 eV (33%) in rev-vdW-DF2, 0.48 eV (56%) in RPBE. Of 5 differences over 0.3 eV between those cases, r²SCAN+rVV10 had the right sign in 3, and was off by 0.45 eV (55%) on average. One reference was measured in supercritical CO₂, and one is our slope through two measured rates. No barrier of a metal precursor, or on a nitride, was checked. As a rough test of energies, one molecule's ligand exchanges in r²SCAN+rVV10 released this share of a whole cycle's measured heat, which includes the film's condensation: 72% for Al₂O₃.", "In 97 random steps of this kind, searched with one potential, a second search with twice the tries found a path more than 0.1 eV lower, or one with no barrier, in 16, where barriers averaged 0.9 eV. Three slower ones hadn't ended, and neither search can find a mechanism that wasn't among its routes.", "On our structures, mostly of non-metals, VASP's single points repeated 133 of r²SCAN+rVV10's barriers to 0.008 eV on average (1% of their mean size), and 159 reaction energies to 0.012 eV (1%). A finer k-mesh moved such values by under 0.01 eV on average (under 1%), and by 0.17 eV at most.", "Energies are electronic ones, extrapolated to no smearing, with no zero-point, thermal or entropy terms and no spin–orbit coupling. They hold for this slab and coverage, and the slab's size wasn't varied for this case."], "reacting_bonds": {"site_and_mechanism": "at an OH bonded to one Si, with that group's own hydrogen, from a start that also touches an OH bonded to one Si", "bonds_to_form": ["H102–O124", "Hf113–O98"], "bonds_to_break": ["O98–H102"], "pairs_that_the_search_drew_together": ["Hf113–O105"], "bonds_free_to_break_or_stay": ["Hf113–O124"]}, "outcome": "No barrier was found along this path. DFT followed it downhill to the reacted state. It starts 0.45 eV below the reactants apart, with the gas's nearest atom 2.3 Å from one of the surface's. The gas can also stay whole, as the adsorbed complex, and the barrier from that is unknown. The path's largest rise is from the path's end to the products apart.", "values": [{"quantity": "barrier from the path's start to its end", "definition": "No saddle was found, in r²SCAN+rVV10. The other methods didn't test that.", "eV": {"r²SCAN+rVV10": 0.0}}, {"quantity": "largest rise", "definition": "Each method's own largest rise from one state to a later one, between the reactants and the products, among the states that it calculated, but for the adsorbed complex. In r²SCAN+rVV10 it's from the path's end to the products apart.", "eV": {"r²SCAN+rVV10": 1.0, "HSE06-D3(BJ)": 0.86, "rev-vdW-DF2": 0.84, "RPBE": 0.05, "ωB97M-V": 1.02}, "agreement": "The slab's 4 methods with dispersion span 0.18 eV, or 18% of r²SCAN+rVV10's value."}, {"quantity": "adsorption energy", "definition": "The energy of the adsorbed complex less that of the reactants apart. It's negative where the gas binds, before it reacts. Only places near the reacting sites were searched.", "eV": {"r²SCAN+rVV10": -1.75, "HSE06-D3(BJ)": -1.61, "rev-vdW-DF2": -1.42, "RPBE": 0.57, "ωB97M-V": -1.67}, "agreement": "The slab's 4 methods with dispersion agree on the sign, and span 0.33 eV, or 19% of r²SCAN+rVV10's value. RPBE, without dispersion, has the opposite sign to r²SCAN+rVV10."}, {"quantity": "reaction energy", "definition": "The energy of the products apart less that of the reactants apart. It's negative where the step releases energy. The surface after was relaxed from this path's end, and may not be in its lowest form.", "eV": {"r²SCAN+rVV10": -1.26, "HSE06-D3(BJ)": -1.29, "rev-vdW-DF2": -1.08, "RPBE": -0.12, "ωB97M-V": -1.28}, "agreement": "The slab's 4 methods with dispersion agree on the sign, and span 0.21 eV, or 17% of r²SCAN+rVV10's value. RPBE, without dispersion, has the same sign as r²SCAN+rVV10."}, {"quantity": "reaction energy to the lowest product found", "definition": "The same equation's energy, to the lowest product of a separate search over sites and conformers, which a learned potential proposed and DFT relaxed. No path to that product was calculated. This case's series take this value. Its route or site, before it relaxed: at an OH bonded to one Si, with that group's own hydrogen. In it O98 is bonded to Si74 and Hf113; Hf113 is bonded to O140, O132, O98, O116 and O105. It's the lower of the two in r²SCAN+rVV10, but in RPBE the product of the plain reaction energy lies lower.", "eV": {"r²SCAN+rVV10": -1.34, "HSE06-D3(BJ)": -1.36, "rev-vdW-DF2": -1.14, "RPBE": -0.04, "ωB97M-V": -1.36}, "agreement": "The slab's 4 methods with dispersion agree on the sign, and span 0.22 eV, or 16% of r²SCAN+rVV10's value. RPBE, without dispersion, has the same sign as r²SCAN+rVV10."}, {"quantity": "reaction energy before anything leaves", "definition": "The energy of the path's end less that of the reactants apart.", "eV": {"r²SCAN+rVV10": -2.26, "HSE06-D3(BJ)": -2.15, "rev-vdW-DF2": -1.92, "RPBE": 0.05, "ωB97M-V": -2.3}, "agreement": "The slab's 4 methods with dispersion agree on the sign, and span 0.38 eV, or 17% of r²SCAN+rVV10's value. RPBE, without dispersion, has the opposite sign to r²SCAN+rVV10."}, {"quantity": "desorption energy of what leaves", "definition": "The energy of the products apart less that of the path's end. It includes the surface's relaxation afterwards, and no barrier to it was searched for.", "eV": {"r²SCAN+rVV10": 1.0, "HSE06-D3(BJ)": 0.86, "rev-vdW-DF2": 0.84, "RPBE": -0.17, "ωB97M-V": 1.02}, "agreement": "The slab's 4 methods with dispersion agree on the sign, and span 0.18 eV, or 18% of r²SCAN+rVV10's value. RPBE, without dispersion, has the opposite sign to r²SCAN+rVV10."}], "states": {"about": "All of these are r²SCAN+rVV10's, unless a key names another method. An atom's number is its place in the cell, and a bonded neighbour is any atom within about 1.3 times the sum of the covalent radii, which at a saddle can be a mere contact. Energies count from the surface before the step, with any arriving gas far away. Stiff vibrations are the harmonic ones above 1300 cm⁻¹, of the atoms around the reacting bonds alone. A slab's gap and edges are those of the whole thin slab at its k-points, surface states and underside included, so they aren't the material's own. Where a molecule has no bound empty level, its LUMO is a state of its box. The dipole is the whole cell's, and is positive where its positive end is on top.", "in_order": [{"state": "the surface before the step", "is": "a minimum", "lengths_Å": {"O98–H102": 0.97}, "stiff_vibrations_per_cm": [3731, 3802], "bonded_neighbours_Å": {"O98": "H102 0.97, Si74 1.63", "H102": "O98 0.97", "O105": "H109 0.96, Si81 1.63"}, "bader_charges_e": {"O98": -1.46, "H102": 0.62, "O105": -1.45}, "gap_eV": {"r²SCAN+rVV10": 6.72, "HSE06-D3(BJ)": 7.77}, "band_edges_from_the_vacuum_eV": {"r²SCAN+rVV10": {"highest_filled": -8.31, "lowest_empty": -1.59}, "HSE06-D3(BJ)": {"highest_filled": -9.17, "lowest_empty": -1.4}}, "dipole_e_Å": -0.08}, {"state": "the arriving gas", "is": "a molecule of HfC₈H₂₀O₄", "lengths_Å": {"Hf113–O124": 1.91}, "stiff_vibrations_per_cm": [1387, 1510, 2978, 3006], "bonded_neighbours_Å": {"Hf113": "O124 1.91, O140 1.92, O132 1.92, O116 1.92", "O124": "C123 1.40, Hf113 1.91"}, "bader_charges_e": {"Hf113": 2.65, "O124": -1.27}, "homo_lumo_gap_eV": {"r²SCAN+rVV10": 5.94, "HSE06-D3(BJ)": 6.43}}, {"state": "the adsorbed complex", "is": "a minimum off the path, the lowest that was found with the gas whole, which may lie at another site", "energy_eV": -1.75, "lengths_Å": {"Hf113–O124": 2.17, "Hf113–O105": 2.35, "Hf113–O98": 2.42}, "stiff_vibrations_per_cm": [1362, 1412, 1507, 2585, 2981, 3020, 3694], "bonded_neighbours_Å": {"O98": "H102 1.03, Si74 1.64, Hf113 2.42", "O105": "H109 0.97, Si81 1.66, Hf113 2.35", "Hf113": "O132 1.90, O140 1.92, O116 2.00, O124 2.17, O105 2.35, O98 2.42, H102 2.33", "O124": "C123 1.44, Hf113 2.17"}, "bader_charges_e": {"O98": -1.5, "O105": -1.45, "Hf113": 2.69, "O124": -1.24, "sum over the atoms from the gas": 0.1}, "gap_eV": {"r²SCAN+rVV10": 5.16, "HSE06-D3(BJ)": 6.17}, "dipole_e_Å": 0.1}, {"state": "the path's start", "is": "no minimum, but the point from which DFT's free relaxation began, as the potential's search placed it", "energy_eV": -0.45, "lengths_Å": {"H102–O124": 3.28, "Hf113–O98": 4.76, "O98–H102": 0.97, "Hf113–O105": 4.64, "Hf113–O124": 1.92}}, {"state": "the path's end", "is": "a minimum", "energy_eV": -2.26, "lengths_Å": {"H102–O124": 0.97, "Hf113–O98": 2.06, "O98–H102": 2.49, "Hf113–O105": 2.47, "Hf113–O124": 2.27}, "stiff_vibrations_per_cm": [1373, 1411, 1505, 3051, 3112, 3649, 3756], "bonded_neighbours_Å": {"O98": "Si74 1.58, Hf113 2.06", "H102": "O124 0.97", "O105": "H109 0.97, Si81 1.65, Hf113 2.47", "Hf113": "O140 1.92, O132 1.95, O116 2.00, O98 2.06, O124 2.27, O105 2.47", "O124": "H102 0.97, C123 1.45, Hf113 2.27"}, "bader_charges_e": {"O98": -1.56, "H102": 0.61, "O105": -1.46, "Hf113": 2.72, "O124": -1.19}, "gap_eV": {"r²SCAN+rVV10": 4.84, "HSE06-D3(BJ)": 5.83}, "dipole_e_Å": 0.17}, {"state": "the surface after the step", "is": "a minimum", "lengths_Å": {"Hf113–O98": 1.98, "Hf113–O105": 2.43}, "stiff_vibrations_per_cm": [3747], "bonded_neighbours_Å": {"O98": "Si74 1.59, Hf113 1.98", "O105": "H109 0.97, Si81 1.65, Hf113 2.43", "Hf113": "O140 1.90, O132 1.95, O98 1.98, O116 1.98, O105 2.43"}, "bader_charges_e": {"O98": -1.54, "O105": -1.47, "Hf113": 2.68}, "gap_eV": {"r²SCAN+rVV10": 5.24, "HSE06-D3(BJ)": 6.2}, "band_edges_from_the_vacuum_eV": {"r²SCAN+rVV10": {"highest_filled": -6.5, "lowest_empty": -1.26}, "HSE06-D3(BJ)": {"highest_filled": -7.3, "lowest_empty": -1.09}}, "dipole_e_Å": 0.23}, {"state": "the leaving gas", "is": "a molecule of C₂H₆O", "lengths_Å": {"H102–O124": 0.96}, "stiff_vibrations_per_cm": [1434, 1520, 2966, 2995, 3828], "bonded_neighbours_Å": {"H102": "O124 0.96", "O124": "H102 0.96, C123 1.43"}, "bader_charges_e": {"H102": 0.56, "O124": -1.11}, "homo_lumo_gap_eV": {"r²SCAN+rVV10": 6.34, "HSE06-D3(BJ)": 6.96}}]}, "structures": {"about": "Positions in Å of the reacting groups and the atoms that hold them, with the vacuum along +z. The slab is periodic in its plane, so two bonded atoms may be printed a cell apart. The minima and saddles are r²SCAN+rVV10's.", "the path's start": "Si74 1.21 10.63 12.42; Si81 5.03 12.29 12.76; O98 1.37 11.22 13.93; H102 2.26 11.30 14.28; O105 4.70 11.57 14.18; H109 5.07 10.70 14.36; Hf113 2.76 12.36 18.33; C114 5.32 14.46 16.83; C115 3.90 14.58 16.30; O116 2.99 13.82 17.07; H117 6.00 15.06 16.22; H118 5.37 14.81 17.86; H119 5.66 13.42 16.79; H120 3.58 15.63 16.31; H121 3.87 14.24 15.26; C122 1.73 8.81 16.78; C123 3.09 9.47 16.76; O124 3.07 10.71 17.40; H125 0.99 9.44 16.29; H126 1.40 8.64 17.81; H127 1.76 7.85 16.27; H128 3.42 9.61 15.72; H129 3.84 8.83 17.25; C130 5.46 11.08 21.06; C131 4.87 12.46 20.89; O132 4.00 12.52 19.79; H133 4.68 10.34 21.26; H134 5.99 10.78 20.15; H135 6.17 11.07 21.89; H136 5.66 13.20 20.75; H137 4.31 12.75 21.79; C138 -1.10 11.23 18.98; C139 -0.32 12.41 19.53; O140 0.97 12.45 19.00; H141 -1.18 11.30 17.90; H142 -0.60 10.29 19.22; H143 -2.11 11.20 19.41; H144 -0.83 13.34 19.29; H145 -0.26 12.34 20.63", "the path's end": "Si74 1.25 10.70 12.43; Si81 5.00 12.34 12.72; O98 1.59 11.38 13.81; H102 2.59 9.15 14.27; O105 4.61 11.67 14.17; H109 5.25 11.10 14.62; Hf113 2.59 11.64 15.59; C114 4.82 14.37 16.51; C115 3.75 14.64 15.48; O116 2.76 13.62 15.42; H117 5.51 15.21 16.55; H118 4.39 14.22 17.49; H119 5.39 13.47 16.25; H120 3.24 15.58 15.71; H121 4.20 14.76 14.48; C122 1.42 7.88 16.33; C123 2.84 8.33 16.09; O124 2.88 9.43 15.15; H125 0.95 7.51 15.41; H126 0.82 8.70 16.73; H127 1.41 7.06 17.06; H128 3.46 7.53 15.69; H129 3.30 8.72 16.99; C130 6.18 10.27 16.69; C131 5.10 10.83 17.61; O132 3.99 11.27 16.90; H133 5.77 9.48 16.06; H134 6.61 11.06 16.06; H135 7.00 9.84 17.27; H136 5.51 11.67 18.19; H137 4.80 10.06 18.33; C138 -1.17 11.28 15.71; C139 -0.34 11.53 16.95; O140 1.03 11.47 16.69; H141 -0.94 12.03 14.94; H142 -0.95 10.30 15.29; H143 -2.23 11.33 15.94; H144 -0.58 12.52 17.37; H145 -0.58 10.79 17.72"}, "run_times": ["search for the step's paths with the learned potential PET-MAD and D3(BJ) (145 atoms): 5,372 s on 16 vCPUs (AMD EPYC).", "first guesses at the step's saddles with the learned potential PET-MAD and D3(BJ) (145 atoms): 456 s on 16 vCPUs (AMD EPYC).", "searches for saddles and their ends with a learned potential, and not DFT, 3 runs (145 atoms): 45 to 262 s each on one shared H100.", "turning groups about their bonds, with no energies: 3 s on 4 vCPUs (AMD EPYC).", "relaxations with a learned potential, and not DFT, 2 runs (136 to 145 atoms): 56 to 74 s each on one shared H100.", "checks of the proposed structures with the learned potential PET-MAD and D3(BJ), 2 runs (145 atoms): 68 to 426 s each on 8 vCPUs (AMD EPYC, Intel Xeon).", "r²SCAN+rVV10 relaxation in our DFT code, with the learned potential PET-MAD choosing the steps, 10 runs (112 to 145 atoms): 40 to 1,209 s each on 16 vCPUs (AMD EPYC, Intel Xeon).", "r²SCAN+rVV10 single point in our DFT code, with a search for lower electronic states, 12 runs (112 to 145 atoms): 43 to 736 s each on 16 vCPUs (AMD EPYC, Intel Xeon).", "r²SCAN+rVV10 relaxation of a molecule in our DFT code, with the learned potential PET-MAD choosing the steps (33 atoms): 123 s on 16 vCPUs (AMD EPYC).", "r²SCAN+rVV10 single point of a molecule in our DFT code, with a search for lower electronic states (33 atoms): 45 s on 16 vCPUs (AMD EPYC).", "r²SCAN+rVV10 search for saddles and their ends in our DFT code, with the learned potential PET-MAD choosing the steps (145 atoms): 433 s on 16 vCPUs (AMD EPYC).", "search for the lowest product with the learned potential PET-MAD and D3(BJ) (145 atoms): 1,020 s on 16 vCPUs (AMD EPYC).", "r²SCAN+rVV10 relaxation of a molecule in our DFT code, with the learned potential PET-MAD choosing the steps, 2 runs (9 atoms): 28 to 38 s each on 8 vCPUs (AMD EPYC).", "r²SCAN+rVV10 single point of a molecule in our DFT code, with a search for lower electronic states, 2 runs (9 atoms): 26 to 30 s each on 8 vCPUs (AMD EPYC).", "rev-vdW-DF2 single point in our DFT code, with a search for lower electronic states, 2 runs (112 to 136 atoms): 34 to 48 s each on 16 vCPUs (AMD EPYC).", "RPBE single point in our DFT code, with a search for lower electronic states, 2 runs (112 to 136 atoms): 29 to 61 s each on 16 vCPUs (AMD EPYC, Intel Xeon).", "HSE06-D3(BJ) single point in our DFT code, with a search for lower electronic states (136 atoms): 438 s on 16 vCPUs (Intel Xeon).", "ωB97M-V single point in our DFT code, with a search for lower electronic states (136 atoms): 41 s on one H100.", "rev-vdW-DF2 single point of a molecule in our DFT code, with a search for lower electronic states (33 atoms): 65 s on 16 vCPUs (AMD EPYC).", "RPBE single point of a molecule in our DFT code, with a search for lower electronic states (33 atoms): 35 s on 16 vCPUs (AMD EPYC).", "HSE06-D3(BJ) single point of a molecule in our DFT code, with a search for lower electronic states (33 atoms): 82 s on 16 vCPUs (AMD EPYC).", "ωB97M-V single point of a molecule in our DFT code, with a search for lower electronic states (33 atoms): 199 s on 16 vCPUs (AMD EPYC).", "rev-vdW-DF2 single point of a molecule in our DFT code, with a search for lower electronic states (9 atoms): 117 s on 8 vCPUs (Intel Xeon).", "RPBE single point of a molecule in our DFT code, with a search for lower electronic states (9 atoms): 81 s on 8 vCPUs (Intel Xeon).", "HSE06-D3(BJ) single point of a molecule in our DFT code, with a search for lower electronic states (9 atoms): 132 s on 8 vCPUs (Intel Xeon).", "ωB97M-V single point of a molecule in our DFT code, with a search for lower electronic states (9 atoms): 289 s on 8 vCPUs (Intel Xeon).", "HSE06-D3(BJ) single point in our DFT code, with a search for lower electronic states (112 atoms): 18 s on one H200.", "ωB97M-V single point in our DFT code, with a search for lower electronic states (112 atoms): 29 s on one H200.", "rev-vdW-DF2 single points on 3 structures in our DFT code, with a search for lower electronic states (145 atoms): 347 s on 16 vCPUs (Intel Xeon).", "RPBE single points on 3 structures in our DFT code, with a search for lower electronic states (145 atoms): 465 s on 16 vCPUs (Intel Xeon).", "HSE06-D3(BJ) single points on 3 structures in our DFT code, with a search for lower electronic states (145 atoms): 1,594 s on 16 vCPUs (Intel Xeon).", "ωB97M-V single points on 3 structures in our DFT code, with a search for lower electronic states (145 atoms): 6,388 s on 16 vCPUs (AMD EPYC 9755).", "r²SCAN+rVV10 force constants by finite differences in our DFT code, 5 runs (33 to 145 atoms): 234 to 1,345 s each on 16 vCPUs (AMD EPYC, Intel Xeon, Intel Xeon 6975P-C).", "r²SCAN+rVV10 force constants by finite differences in our DFT code (9 atoms): 491 s on 8 vCPUs (Intel Xeon)."]}